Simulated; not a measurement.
{"formula": "Sc2Zn3Sn", "space_group": "Fmmm", "property": "Mössbauer parameters", "of": {"nucleus": "119Sn"}, "method": {"name": "r²SCAN", "program": "dft", "known_error": "In our tests its isomer shifts missed 27 measured ones by 0.12 mm/s on average, and its splittings were typically a quarter off, and too large for tin(II)."}, "notes": ["The parameters are for atoms at rest. Velocities are for the γ ray of 23.87 keV. The splitting has the sign of eQVzz, for the excited level's tabulated quadrupole moment Q of −132 mb (Stone, IAEA, INDC(NDS)-0833, 2021).", "The hyperfine field rests on the calculated magnetic order, leaves out its orbital and dipolar parts, and isn't given as a value. At Sb in Pd₂MnSb it was 15% too large (Phys. Rev. C 13, OSTI 7362589).", "The isomer shift is against CaSnO₃ or SnO₂, from the density at the nucleus by a straight line that is fitted to the measured shifts of 27 sites. How well it ranks similar crystals hasn't been tested.", "Spin–orbit coupling is left out, which can move the gradients at and beside Sn. In our tests it moved some heavy elements' by next to nothing, and Bi's in Bi₂Se₃ by over half.", "The gradients are those of the magnetic state, whose order, uneven filling of the orbitals or slight distortion can give a site a gradient or an asymmetry that the structure's symmetry forbids."], "caution": "The crystal's structure or ground state is in some doubt; see the notes after the results.", "structure": {"cell": {"a": 6.562, "b": 8.847, "c": 15.315}, "sites": [["Sc", "8f", 0.25, 0.25, 0.25], ["Sc", "8g", 0.2439, 0, 0], ["Zn", "8i", 0, 0, 0.1606], ["Zn", "16m", 0, 0.2419, 0.0796], ["Sn", "8i", 0, 0, 0.3345]], "relaxed_in": "r²SCAN", "starting_structure": "a calculated one from the Alexandria database"}, "values": {"sites": {"Sn": {"isomer_shift_mm_per_s": 1.69, "quadrupole_splitting_mm_per_s": -0.42, "Vzz_1e21_V_per_m2": 5.1, "asymmetry": 0.0, "Vzz_axis": "along a", "contact_hyperfine_field_T": null}}}, "ground_state": {"method": "r²SCAN", "program": "dft", "energy_above_hull_meV_per_atom": 12, "magnetic_order": "ferromagnetic"}, "notes_on_the_results": {"notes": ["At Sn the calculation gives a contact hyperfine field of −4.6 T, counted as positive along the crystal's net spin moment.", "By Löwdin's projections, Sn's valence shell holds 1.52 s and 3.80 p electrons, of which the p orbital along the axis of Vzz holds 1.26 electrons, and the two across it 1.27 each on average. These counts move charge from anions to cations, so they compare only between sites with like neighbours, and to about 0.03 electron. In our tests an imbalance of under 0.2 electron followed the gradient poorly. In a few test crystals an s electron was worth about +3.6 mm/s of shift, and a p electron −0.4.", "The remaining notes are on the crystal's structure and ground state.", "DFT often gives a metal weak moments that the real one lacks, so this one's may not be real."]}, "run_times": {"this_property": ["r²SCAN single point with electric field gradients, 2 runs (12 atoms, spin-polarised): 47 s (384 k-points) and 55 s (1,024 k-points) on 16 vCPUs (AMD EPYC).", "r²SCAN single point (12 atoms, 384 k-points, spin-polarised): 52 s on 16 vCPUs (AMD EPYC).", "Together these used 41 vCPU-minutes."]}}